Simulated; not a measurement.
{"formula": "MoMnP", "space_group": "Pnma", "property": "plasma frequency and Fermi velocity", "method": {"name": "r²SCAN", "program": "The DFT code and BoltzTraP2 26.3.1", "known_error": "In our tests on 28 metals, its plasma frequencies missed the measured ones by 13% in the median and were mostly too high, most of all in the magnets Fe and FeSn, at 1.7 and 2.6 times the measured."}, "notes": ["BoltzTraP2 interpolated the bands from 2717 irreducible k-points. The sums over the Fermi surface are at 300 K, without spin–orbit coupling. The plasma frequency is Drude's, unscreened. All electrons are taken to have one mean free path λ, which isn't calculated. Correlations that make electrons heavier are left out.", "These are the figures of the magnetic order that is given, and can change much with that order.", "The remaining notes are on the crystal's structure and ground state.", "r²SCAN can give a metal moments that are too large, or that the real one lacks, and can choose the wrong order."], "values": {"plasma_frequency_eV": 2.55, "rms_fermi_velocity_1e5_m_per_s": 2.72, "resistivity_times_mean_free_path_1e-16_ohm_m2": 22.4, "lowest_plasma_frequency_eV": 1.97, "highest_plasma_frequency_eV": 2.83, "resistivity_times_mean_free_path_along_best_axis_1e-16_ohm_m2": 19.0, "resistivity_times_mean_free_path_along_worst_axis_1e-16_ohm_m2": 33.4}, "structure": {"cell": {"a": 5.844, "b": 3.699, "c": 7.053}, "sites": [["Mo", "4c", 0.0412, 0.25, 0.1687], ["Mn", "4c", 0.1385, 0.25, 0.5544], ["P", "4c", 0.2524, 0.25, 0.8664]], "relaxed_in": "r²SCAN", "starting_structure": "a calculated one, made by putting other elements into a structure from the Materials Project or the Crystallography Open Database and relaxing it with the learned potential PET-OMat"}, "ground_state": {"method": "r²SCAN", "program": "dft", "energy_above_hull_meV_per_atom": 9, "magnetic_order": "antiferromagnetic"}, "notes_on_the_results": {"notes": ["The plasma frequency is 2.83 eV along a, 2.76 along c and 1.97 along b, with a root mean square of 2.55. On their own k-mesh, these sums have 0.43 states per eV and atom at the Fermi level.", "The resistivity times λ is 19.0 × 10⁻¹⁶ Ω m² along c, 19.4 along a and 33.4 along b, with a harmonic mean of 22.4."]}, "run_times": {"this_property": ["r²SCAN single point with band energies, 11 runs (12 atoms, 540 k-points, spin-polarised): from 21 s to 44 s (both of those: bands at 320 k-points) on 16 vCPUs (AMD EPYC), summing to 6.7 min.", "BoltzTraP2, band interpolation and Boltzmann transport, 4 runs (12 atoms, 16 bands): from 4 s (140 irreducible k-points) to 37 s (2,717 irreducible k-points) on 4 vCPUs (AMD EPYC), summing to 55 s.", "Together these used 1.9 vCPU-hours."]}}